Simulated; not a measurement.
{"formula": "Bi2SiO5", "space_group": "Cmc2_1", "property": "point defect", "of": {"defect": "O vacancy", "site": ["O", "8b", 0.2512, 0.4864, 0.2248]}, "method": {"name": "DD-RSH-CAM supercell at one k-point, with the atoms held where r²SCAN left them after a search in PBEsol, and corrected for its size", "program": "VASP 6.6.1, with our DFT code for the band gap and the permittivities, and pydefect 0.10.1 for the correction", "known_error": "Seven anion vacancies' levels were 0.2 eV from measured ones on average."}, "notes": ["In our tests on nine oxides of Zn, Cd or main-group metals, DD-RSH-CAM's gap was always wider than the measured one, by 0.7 eV on average. So this gap may be too wide, and levels may lie nearer one edge or both than is given.", "The remaining notes are on the crystal's structure and ground state.", "With spin–orbit coupling a gap in r²SCAN is usually too narrow, so it needn't be nearer the real one than the gap without."], "caution": "Some of these results are doubtful; see the notes after them.", "values": {"host_band_gap_eV": 4.92, "stable_charges": [2, 0], "further_charges_may_be_stable": true, "transition_levels": [{"charges": "+2/0", "above_valence_band_eV": 3.17, "below_conduction_band_eV": 1.76}]}, "structure": {"cell": {"a": 15.236, "b": 5.49, "c": 5.34}, "sites": [["Bi", "8b", 0.1654, 0.2186, 0], ["Si", "4a", 0, 0.3223, 0.4382], ["O", "4a", 0, 0.4777, 0.7036], ["O", "8b", 0.0909, 0.1741, 0.4179], ["O", "8b", 0.2512, 0.4864, 0.2248]], "relaxed_in": "r²SCAN", "starting_structure": "a calculated one from the Materials Project"}, "ground_state": {"method": "r²SCAN", "program": "our DFT code", "energy_above_hull_meV_per_atom": 11, "magnetic_order": "none"}, "notes_on_the_results": {"notes": ["Charges from +2 to 0 were calculated, in a supercell of 64 atoms whose images lie 9.7 Å apart. There, at one mean-value k-point, away from Γ, VASP relaxed eight defect structures with PBEsol, and then, with r²SCAN, the best at each charge that the defect held. A relaxation stops, often at its first step in the second functional, once it is predicted to gain under 4 meV more in the first or 8 meV in the second, and that gain is counted. One that runs out of steps may have up to 50 meV left. The size correction (after Kumagai and Oba) uses a static permittivity of 16 to 46 by axis. Of three sites it is on the one that is lowest at a charge of +2, by 2.14 and 3.65 eV in PBEsol. Its other charges were started only there, and on another site its levels may differ.", "VASP then ran DD-RSH-CAM on three of the defect's structures and on the perfect cell, with the atoms held. Those are the states that were stable in r²SCAN or might become so, and the hybrid hasn't tested any other charge. The valence-band top is the perfect cell's highest level, moved by r²SCAN's step from its k-point to the true top, and the gap of 4.9 eV is DD-RSH-CAM's by our DFT code. These values leave out spin–orbit coupling, which narrows the ground state's gap by 0.35 eV. DD-RSH-CAM's share of exact exchange falls from 100% at short range to 22% at long range, which is the inverse of the crystal's electronic permittivity, and is half way between at 0.4 Å.", "As the Fermi level rises through the gap, the defect's charge goes from +2 to 0. (+2/0) lies 3.17 eV above the valence-band top and 1.76 eV below the conduction-band bottom. It takes more than one electron at once (negative U), and there the charge +1 lies 0.21 eV higher. No negative state was found to be stable in the gap.", "Counting from the valence-band top, the study from r²SCAN's energies, in HSE06's gap of 4.0 eV, has (+2/0) at 2.57 eV. That puts (+2/0) 1.45 eV below HSE06's conduction-band bottom.", "At a charge of +2, its 4 nearest Bi (at first 2.16 to 2.55 Å away) move about 0.25 Å outwards. At a charge of 0, its 4 nearest Bi (at first 2.16 to 2.55 Å away) move by up to 0.2 Å outwards and 0.3 Å inwards.", "No run was made at a negative charge, since the search stops where PBEsol shows no level of the defect's own for more electrons, so such a state isn't ruled out.", "The remaining notes are on the crystal's structure and ground state.", "Without spin–orbit coupling, a wide gap in r²SCAN of an oxide of Bi is typically within about 10% of the measured edge of absorption."]}, "run_times": {"this_property": ["Our DFT code, r²SCAN DFPT permittivity and Born charges with their ground state (16 atoms, 36 k-points, 36-point k-mesh for the density and further k-points of its own for the field's response): 14 s on 16 vCPUs (AMD EPYC).", "Our DFT code, RPA@r²SCAN dielectric matrix at one q-point with its ground state (16 atoms, 4 k-points, 932 empty bands, 150 eV screening cutoff): 20 s on 16 vCPUs (AMD EPYC).", "Our DFT code, DD-RSH-CAM single point (16 atoms, 24 k-points): 34 s on 16 vCPUs (AMD EPYC).", "Our DFT code, HSE06 single point (16 atoms, 24 k-points): 20 s on 16 vCPUs (AMD EPYC).", "Our DFT code, r²SCAN single point with band energies (16 atoms, 100 k-points, bands at 4 k-points): 19 s on 4 vCPUs (AMD EPYC).", "Our DFT code, r²SCAN DFPT Γ-point phonons, permittivity and Born charges with their ground state (16 atoms, 36 k-points, 36-point k-mesh for the density and further k-points of its own for the field's response): 72 s on 4 vCPUs (AMD EPYC 9R05).", "Our DFT code, r²SCAN DFPT Γ-point phonons with their ground state (16 atoms, 200 k-points): 54 s on 16 vCPUs (AMD EPYC).", "pydefect, finite-size charge corrections, 10 runs: 2 to 4 s each on 4 vCPUs, summing to 24 s.", "Its runs, timed or not, include those on the perfect crystal, and the semilocal search for the defect's structures."]}}